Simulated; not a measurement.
{"formula": "BaRhZn2In", "space_group": "P4/mmm", "property": "optical response and colour of a metal", "method": {"name": "r²SCAN", "program": "dft", "known_error": "In our tests on 21 metals, its reflectance near 633 nm missed the measured one by 4 percentage points in the median, but by 19 to 28 in copper, TiN and AuAl₂, and in an earlier test by 38 in VN."}, "notes": ["The spectrum is that of independent particles, without local fields or spin–orbit coupling. The free electrons' damping isn't calculated, but taken as 0.1 eV. The transitions between bands are smeared by 0.1 eV, and their lifetimes, which would smooth peaks and dips, are left out.", "A reflectance is a flat surface's at normal incidence, and the colour is that of its mirror reflection in daylight. They and ε are means over polarisations. The film is free-standing and has that mean ε, and the sunlight is AM1.5G. The sphere is far smaller than the wavelength, and a value for a range is a mean over photon energy.", "The lowest plasmon is taken as the first energy at which ε₁ rises through zero with an ε₂ under 2, or under 5 if that zero is sharp. The strongest peak of energy loss can lie far higher. Over 8 eV ε₁ often grazes zero, so the plasmon can be many eV wide, and another zero could have counted. Its energy hasn't been tested against measurement."], "values": {"unscreened_plasma_energy_of_free_electrons_eV": 2.99, "polarisation_of_plasmon_and_onset": "none, as they are those of the mean ε", "lowest_plasmon_eV": 11.5, "interband_onset_eV": null, "reflectance_percent": {"450 nm": 54, "550 nm": 44, "633 nm": 41, "650 nm": 41}, "permittivity_at_633_nm": {"ε1": 11, "ε2": 13}, "interband_ε2": {"0.5 eV": 7.1, "0.75 eV": 6.8, "1 eV": 12, "1.25 eV": 8.3, "1.5 eV": 7.2, "2 eV": 13, "3 eV": 12, "5 eV": 6.5}, "colour_CIELAB": {"L*": 72, "a*": 0, "b*": -9, "C*": 9}, "sunlight_absorbed_by_an_opaque_piece_percent": 57, "daylight_through_a_10_nm_film_percent": 28, "width_of_hyperbolic_range_eV": 0.0, "absorption_of_a_small_sphere_in_water_um2_per_um3": {"400 to 700 nm": 13, "700 to 1350 nm": 6.8}, "mean_interband_ε2_from_800_to_2500_nm": 8.4}, "structure": {"cell": {"a": 4.937, "c": 5.063}, "sites": [["Ba", "1a", 0, 0, 0], ["Rh", "1d", 0.5, 0.5, 0.5], ["Zn", "2e", 0, 0.5, 0.5], ["In", "1c", 0.5, 0.5, 0]], "relaxed_in": "r²SCAN", "starting_structure": "a calculated one from the Alexandria database"}, "ground_state": {"method": "r²SCAN", "program": "dft", "energy_above_hull_meV_per_atom": 73, "magnetic_order": "none"}, "notes_on_the_results": {"notes": ["The mean ε₁ first rises through zero at 0.78 eV, but with an ε₂ of 9.4 that is too damped to count as a plasmon. The lowest zero that is sharp, or has little loss, is the plasmon at 11.50 eV.", "Up to 8 eV, the mean ε₂ of the transitions between bands has local peaks of 12 at 1.0 eV and 21 at 2.6 eV. It is already over 1 at 0.3 eV, the lowest energy that is looked at, so no onset is given. A clear window, in which it stays under 1 just above the plasmon, is looked for only where the plasmon lies under 5 eV.", "At 633 nm, depending on the polarisation, it reflects 42% across c and 39% along c, a contrast of 3 points.", "Between 0.5 and 5 eV, a small sphere of it in water absorbs with its most prominent peak at 1.08 eV, where its cross-section for each volume is 8.8 μm² per μm³ and ε is 1.3 + 7.3i for the polarisation that absorbs most. By 5 eV that cross-section has risen further, to 75. The sphere's plasmon needs ε₁ near −3.5 and a small ε₂.", "From 3.41 eV to 4.30 eV, ε₁ is negative for one polarisation and positive for another, and that is the widest of several such stretches. But to count as hyperbolic it has to be larger in size than ε₂ in both, and no such range is 0.05 eV wide. Within that stretch it comes nearest at 4.00 eV, where ε is 0.77 + 8.0i across c and −1.7 + 9.7i along c."]}, "run_times": {"this_property": ["r²SCAN single point with independent-particle optics (5 atoms, 490 k-points, 245-point k-mesh for the optics, 78 bands, k·p interpolation between the k-points): 35 s on 4 vCPUs (AMD EPYC)."]}}